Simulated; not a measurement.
{"formula": "MgSiO3", "space_group": "C2/c", "property": "spin–orbit splittings at the band edges", "method": {"name": "r²SCAN with spin–orbit coupling", "program": "dft", "known_error": "In our tests on 11 semiconductors with no atom heavier than tellurium, r²SCAN's split-off energies were typically 5% under the measured ones (in Carrier and Wei, arXiv:cond-mat/0403409), while its gaps are usually too narrow, and its spin splittings have had only one test against measurement (Sakano et al., arXiv:1205.3005)."}, "notes": ["The bands, and so the gap, were made self-consistent with spin–orbit coupling, with no atom moved.", "The crystal has an inversion, which with time reversal keeps every level twofold, so no band's spins are split.", "Coordinates of k are in the reciprocal axes of the conventional cell.", "The remaining notes are on the crystal's structure and ground state.", "The gap in r²SCAN is typically 20 to 30% too narrow, by our tests."], "structure": {"cell": {"a": 10.063, "b": 8.719, "c": 5.309, "beta": 112.49}, "sites": [["Mg", "4e", 0, 0.0977, 0.25], ["Mg", "4e", 0, 0.7378, 0.25], ["Si", "8f", 0.2081, 0.4097, 0.2038], ["O", "8f", 0.1183, 0.0931, 0.6648], ["O", "8f", 0.1223, 0.2521, 0.1579], ["O", "8f", 0.1513, 0.4709, 0.8826]], "relaxed_in": "r²SCAN", "starting_structure": "a calculated one from the Materials Project"}, "values": {"r²SCAN_gap_without_the_coupling_eV": 5.49, "r²SCAN_gap_with_the_coupling_eV": 5.49, "valence_top_at": "zone-boundary point k = (1, 0, 0)", "conduction_bottom_at": "Γ", "valence_spin_splitting_meV": 0, "valence_spin_splitting_coefficient_α_eV_Å": 0, "conduction_spin_splitting_meV": 0, "conduction_spin_splitting_coefficient_α_eV_Å": 0}, "measured": ["Measured on MgSiO3 (enstatite, Pbca): band gap 8.8 eV (300 K, normal-incidence specular reflectance)."], "ground_state": {"method": "r²SCAN", "program": "dft", "energy_above_hull_meV_per_atom": 7, "magnetic_order": "none"}, "notes_on_the_results": {"notes": ["Without the coupling, neither edge is a threefold level that lies clear of the other bands, so no split-off energy is given.", "The remaining notes are on the crystal's structure and ground state.", "The crystal lies 7 meV per atom above another structure of this formula, a measured one (COD 1548551) in space group P2_1/c."]}, "run_times": {"this_property": ["r²SCAN+SOC single point with band energies (20 atoms, 45 k-points, with a search for the band edges): 1.9 min on 16 vCPUs (AMD EPYC)."]}}